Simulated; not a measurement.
{"formula": "ThPtSn", "space_group": "F-43m", "property": "second-order optical susceptibility", "method": {"name": "r²SCAN perturbation theory to third order, for the electrons at low frequency with the ions held", "program": "The DFT code, with our own scripts for the figures over directions", "known_error": "In our tests on CdTe, ZnGeP₂, GaAs and ZnO, whose gaps in r²SCAN are under 1.5 eV, the largest entries were 1.2, 1.2, 1.35 and 3.2 times those measured with infrared light (ZnO's by Zu et al., arXiv:2304.14532), and a smaller entry was far rougher."}, "notes": ["The response has local fields but no excitons, and keeps r²SCAN's own gap, which is about 0.9 eV on its k-mesh, though a mesh can miss the band edges.", "d is half of χ⁽²⁾, in Voigt's notation with x, y and z along a, b and c. Symmetry, and Kleinman's at low frequency, gives the entries that aren't listed, and all change sign in the inverted crystal.", "A powder's d is Kurtz and Perry's root mean square over orientations, which ignores phase matching. The largest d is a size, without its sign.", "A direction in square brackets is a lattice vector's.", "The tests that give the known error had no compound of Th.", "The values leave out spin–orbit coupling.", "The remaining notes are on the crystal's structure and ground state.", "In an intermetallic compound, boride, carbide or silicide of a transition metal, the gap in r²SCAN can be too wide as well as too narrow.", "With spin–orbit coupling a gap in r²SCAN is usually too narrow, so it needn't be nearer the real one than the gap without."], "structure": {"cell": {"a": 6.797}, "sites": [["Th", "4a", 0, 0, 0], ["Pt", "4c", 0.25, 0.25, 0.25], ["Sn", "4b", 0.5, 0.5, 0.5]], "relaxed_in": "r²SCAN", "starting_structure": "a calculated one from the Materials Project"}, "values": {"powder_d_pm_per_V": 230, "largest_d_with_pump_and_harmonic_polarised_alike_pm_per_V": 314, "light_polarised_for_that_d": "along [111]", "d_pm_per_V": {"d14": -272}, "refractive_index": 4.68, "miller_ratio_pm_per_V": 0.025}, "ground_state": {"method": "r²SCAN", "program": "dft", "energy_above_hull_meV_per_atom": 0, "magnetic_order": "none"}, "notes_on_the_results": {"notes": ["Miller's ratio is the powder's d over the cube of the mean linear susceptibility. The run bounds its own numerical error at 0.20 pm/V in an entry of d."]}, "run_times": {"this_property": ["r²SCAN DFPT Raman tensors and χ⁽²⁾ with their ground state (3 atoms, 5×5×5 k-mesh, 11×11×11 k-mesh for the density and further k-points of its own for the field's response): 81 s on 16 vCPUs (AMD EPYC)."]}}